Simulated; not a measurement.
{"formula": "Ca2MgMoN4", "space_group": "Pmn2_1", "property": "electronic permittivity and Born charges", "method": {"name": "HSE06 perturbation theory, with the ions held, on the structure from r²SCAN", "program": "dft", "known_error": "In our tests of HSE06 on 19 crystals without moments, the electronic permittivity was typically 2% from the measured one, and at worst 35% too low."}, "notes": ["The indices and the reflectance, at normal incidence, hold well below the gap and above the vibrations, and the polarisability is by Clausius and Mossotti's relation. A single permittivity is a mean over directions, and the single index and the reflectance follow from the mean electronic permittivity. The principal indices are listed lowest first, and the birefringence is their spread.", "Tensors have x along a and y in the plane of a and b, and a Born tensor is that of the atom at its site's listed position, with a row for each direction of the field. An element's sites are numbered in the structure's order.", "The structure's stability wasn't tested in HSE06.", "The remaining notes are on the crystal's structure and ground state.", "The gap in r²SCAN is typically 20 to 30% too narrow, by our tests."], "values": {"electronic_permittivity": 4.71, "refractive_index": 2.17, "principal_refractive_indices": [2.132, 2.176, 2.203], "birefringence": 0.072, "reflectance_below_the_gap": 0.136, "electronic_polarisability_Å3_per_formula_unit": 16.2, "electronic_permittivity_tensor": [[4.86, 0, 0], [0, 4.55, 0], [0, 0, 4.73]], "born_charges_e": [{"site": "Ca", "mean": 2.3, "tensor": [[2.0, 0.29, -0.07], [-0.29, 2.6, 0.12], [0.39, 0.34, 2.31]]}, {"site": "Mg", "mean": 2.15, "tensor": [[2.72, 0, 0], [0, 1.52, -0.14], [0, 0.55, 2.22]]}, {"site": "Mo", "mean": 3.46, "tensor": [[3.84, 0, 0], [0, 3.07, -0.28], [0, -0.28, 3.47]]}, {"site": "N1", "mean": -2.49, "tensor": [[-1.68, 0, 0], [0, -3.81, 0.79], [0, 1.06, -1.99]]}, {"site": "N2", "mean": -2.42, "tensor": [[-1.66, 0, 0], [0, -1.16, -0.13], [0, -0.01, -4.43]]}, {"site": "N3", "mean": -2.65, "tensor": [[-3.6, -1.34, -0.55], [-0.85, -2.41, -0.24], [-0.55, -0.34, -1.94]]}]}, "structure": {"cell": {"a": 7.074, "b": 6.424, "c": 5.386}, "sites": [["Ca", "4b", 0.2469, 0.1761, 0], ["Mg", "2a", 0, 0.3477, 0.4823], ["Mo", "2a", 0, 0.6615, 0.973], ["N", "2a", 0, 0.3949, 0.1008], ["N", "2a", 0, 0.6385, 0.635], ["N", "4b", 0.2274, 0.8066, 0.0479]], "relaxed_in": "r²SCAN", "starting_structure": "a calculated one from the Alexandria database"}, "ground_state": {"method": "r²SCAN", "program": "dft", "energy_above_hull_meV_per_atom": 35, "magnetic_order": "none"}, "run_times": {"this_property": ["HSE06 single point (16 atoms, 24 k-points): 20 s on 16 vCPUs (Intel Xeon).", "HSE06 DFPT permittivity and Born charges with their ground state (16 atoms, 24 k-points, further k-points of its own for the field's response): 1.7 min on 16 vCPUs (Intel Xeon).", "Together these used 32 vCPU-minutes."]}}